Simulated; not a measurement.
{"formula": "Sc3IrC4", "space_group": "Immm", "property": "surface energy and work function", "of": {"face": "(1 0 0)", "termination": "Sc3IrC4, with Sc3IrC4 at 1.72 Å beneath it as cut"}, "method": {"name": "r²SCAN on a slab", "program": "dft", "known_error": "In our r²SCAN tests, work functions were 0.2 eV too low on average and up to 0.7 (37 faces of 16 crystals), and five elements' mean surface energies within 21% of measurement; compounds' are untested."}, "notes": ["The surface stress is rough: in our test on one face of a metal, it went from 0.8 to 1.9 N/m with the mesh and the thickness.", "The slab is bare and stoichiometric. A learned potential (PET-OMat) chose its cut and starting positions, from which r²SCAN relaxed it. A reconstruction may have been missed, and no other thickness was tried.", "The values leave out spin–orbit coupling.", "The remaining notes are on the crystal's structure and ground state.", "A measured crystal that otherwise matches it is reported with a distortion to a lower symmetry, which the calculated one lacks."], "structure": {"cell": {"a": 3.447, "b": 4.432, "c": 12.187}, "sites": [["Sc", "2a", 0, 0, 0], ["Sc", "4j", 0.5, 0, 0.3094], ["Ir", "2c", 0.5, 0.5, 0], ["C", "8l", 0, 0.3364, 0.3722]], "relaxed_in": "r²SCAN", "starting_structure": "a calculated one from the Materials Project", "slab": {"atoms": 48, "thickness_A": 10.3, "surface_cell": {"a": 4.43, "b": 12.19, "gamma": 90.0}}}, "values": {"surface_energy_J_per_m2": 2.26, "work_function_eV": 3.84, "tensile_surface_stress_averaged_over_directions_N_per_m": 0.6, "outer_atoms_move_out_from_slab_middle_A": {"Sc": -0.04, "Ir": -0.16, "C": -0.15}}, "ground_state": {"method": "r²SCAN", "program": "dft", "energy_above_hull_meV_per_atom": 0, "magnetic_order": "none"}, "notes_on_the_results": {"notes": ["The cut breaks 29.6 Sc–C (2.40 to 2.43 Å), 18.5 Sc–Sc (3.16 to 3.45 Å) and 14.8 Sc–Ir (2.81 to 2.89 Å) bonds per nm², for the two new faces together."]}, "run_times": {"this_property": ["The learned potential PET-OMat, first guess at the structure, which DFT may not use (8 atoms): 12 s on 4 vCPUs (AMD EPYC).", "The learned potential PET-OMat, screening and relaxations of candidate slabs, 3 runs (at most 112 atoms): from 36 s (1 face) to 3.9 min (15 faces) on 16 vCPUs, summing to 5.3 min.", "r²SCAN relaxation in a fixed cell, 3 runs (cell with vacuum): from 20 s (24 atoms, 99 k-points, 5 steps) to 49 s (40 atoms, 42 k-points, 6 steps) on 16 vCPUs (AMD EPYC), summing to 1.7 min.", "r²SCAN single point, 6 runs: from 25 s (8 atoms, 2,288 k-points) to 50 s (40 atoms, 90 k-points, cell with vacuum) on 16 vCPUs (AMD EPYC), summing to 3.9 min.", "Together these used 2.9 vCPU-hours.", "These runs were for 3 cuts of its faces together."]}}